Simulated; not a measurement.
{"formula": "Bi3O3(AsO4)", "space_group": "R3m", "property": "band gap under pressure", "method": {"name": "r²SCAN, from cells of slightly less and more volume with the shape and atoms relaxed, at 0 K", "program": "dft", "known_error": "In our tests of r²SCAN on nine mostly stiff crystals without moments, the gap's dE/d ln V was on average 1.0 eV from the measured one and its dE/dP 7 meV per GPa, though a soft crystal's error per GPa can be many times that."}, "notes": ["The slopes leave out spin–orbit coupling, which can change them.", "The remaining notes are on the crystal's structure and ground state.", "With spin–orbit coupling a gap in r²SCAN is usually too narrow, so it needn't be nearer the real one than the gap without."], "caution": "Some of these results are doubtful; see the notes after them.", "values": {"gap_slope_with_pressure_meV_per_GPa": null, "gap_slope_with_log_volume_eV": null, "least_direct_gap_slope_with_log_volume_eV": 1.28, "hydrostatic_bulk_modulus_GPa": 46.2}, "structure": {"cell": {"a": 7.977, "c": 9.29}, "sites": [["Bi", "9b", 0.1563, 0.8437, 0], ["As", "3a", 0, 0, 0.6456], ["O", "3a", 0, 0, 0.8309], ["O", "9b", 0.2083, 0.7917, 0.7457], ["O", "9b", 0.2177, 0.7823, 0.2473]], "relaxed_in": "r²SCAN", "starting_structure": "a calculated one, made by putting other elements into a structure from the Materials Project or the Crystallography Open Database and relaxing it with the learned potential PET-OMat"}, "ground_state": {"method": "r²SCAN", "program": "dft", "energy_above_hull_meV_per_atom": 57, "band_gap_eV": 2.71, "band_gap_with_spin_orbit_eV": 2.39, "magnetic_order": "none"}, "notes_on_the_results": {"notes": ["With 2% less and more volume (steps of 0.02 in ln V), and the shape and atoms relaxed, the pressure changes by +0.99 and −0.86 GPa, which is a bulk modulus of 46.2 GPa. Each 1% of volume changes a by 0.50% and c by 0.01%.", "The r²SCAN gap changes by −36 meV when squeezed and by +24 meV when stretched. Those make no single slope, as the bottom of the conduction bands moves to another k-point when squeezed. The squeezed side alone gives a dE/d ln V of 1.81 eV and the stretched side 1.18, and neither counts as a result.", "The least direct gap changes by −27 meV when squeezed and by +24 meV when stretched, so its dE/d ln V is 1.28 eV and its dE/dP is −27.6 meV per GPa.", "In this method a strain lowers the structure's energy, so it is mechanically unstable, and these results are for it with its symmetry kept.", "The remaining notes are on the crystal's structure and ground state.", "Without spin–orbit coupling, a wide gap in r²SCAN of an oxide of Bi is typically within about 10% of the measured edge of absorption."]}, "run_times": {"this_property": ["r²SCAN relaxation in a fixed cell, 5 runs (11 atoms, 256 k-points): from 10 s (4 steps) to 18 s (6 steps) on 16 vCPUs (AMD EPYC), summing to 63 s.", "r²SCAN single point with band energies, 3 runs (11 atoms, 54 k-points, bands at 29 k-points): 11 to 13 s each on 4 vCPUs (AMD EPYC), summing to 37 s.", "Together these used 19 vCPU-minutes."]}}